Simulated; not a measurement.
{"formula": "Cu3Au3Zn2", "space_group": "Immm", "property": "orbital make-up of the electronic states", "method": {"name": "r²SCAN, with Löwdin's projections of the states", "program": "our DFT code", "known_error": "In our tests on 61 crystals, our DFT code and VASP agreed within 0.05 eV on a centre and 1 point on a share nine times in ten, but another choice of orbitals often changes a share by 10 to 60% of itself, and typically moves a centre by 0.1 eV, or by 0.3 for an early metal's d and 0.7 for a metal's p."}, "notes": ["Our DFT code projects the states on free atoms' orbitals, made orthogonal by Löwdin's method, and our own script averages over energy, so counts and shares are approximate.", "A shell's centre is the mean energy of the middle 80% of its filled states, over all its element's atoms, and its marks are the means around their 10% and 90% points. Its count includes its share of the bonds, so a formally empty shell has one too.", "In our tests against measurement (in arXiv:1505.05245 and arXiv:2007.11150), r²SCAN put the d states of Zn and Cd 1.6 to 3.2 eV too high.", "Energies are from the Fermi level, and states are counted down to −12 eV, or −17 for Zn 3d. A shell may have gaps between its marks, so its centre is a mean and needn't be a level. Weight in a distant band can pull a mark far out, and the centre too.", "Densities of states are of both spins, and are converged to about 5%, except beside narrow peaks and in dips. Those at the Fermi level are averaged over about 0.1 eV, so beside a steep edge they take in its tail.", "These states are calculated without spin–orbit coupling, which would split Au 5d."], "caution": "Some of these results are doubtful; see the notes after them.", "structure": {"cell": {"a": 3.741, "b": 3.969, "c": 15.426}, "sites": [["Cu", "2a", 0, 0, 0], ["Cu", "4j", 0.5, 0, 0.3739], ["Au", "2c", 0.5, 0.5, 0], ["Au", "4j", 0.5, 0, 0.1311], ["Zn", "4i", 0, 0, 0.2526]], "relaxed_in": "r²SCAN", "starting_structure": "a calculated one from the Alexandria database"}, "values": {"filled_shells": {"Cu 3d": {"electrons_per_atom": 9.8, "centre_eV": -2.73, "lower_mark_eV": -4.4, "upper_mark_eV": -1.9}, "Au 5d": {"electrons_per_atom": 9.7, "centre_eV": -5.17, "lower_mark_eV": -6.8, "upper_mark_eV": -2.9}, "Zn 3d": {"electrons_per_atom": 10.0, "centre_eV": -7.93, "lower_mark_eV": -8.4, "upper_mark_eV": -6.9}}, "states_at_the_fermi_level_per_eV_per_atom": 0.23, "mean_states_per_eV_per_atom_in_ranges_from_the_fermi_level": {"−1.5 to 0 eV": 0.31, "−0.3 to 0 eV": 0.25, "0 to 0.3 eV": 0.25, "0 to 1.5 eV": 0.25}, "shares_at_the_fermi_level_percent": {"Cu 3d": 13, "Au 5d": 10, "Zn 3d": 1, "the rest": 76}, "states_at_the_fermi_level_per_eV_per_atom_of_its_element": {"Cu 3d": 0.082, "Au 5d": 0.061, "Zn 3d": 0.005}}, "ground_state": {"method": "r²SCAN", "program": "our DFT code", "energy_above_hull_meV_per_atom": 21, "magnetic_order": "none"}, "notes_on_the_results": {"notes": ["Within 1.5 eV of the Fermi level the density of states, per eV and atom and averaged over about 0.1 eV, is highest (0.40) at the lower end of that range. Within 1.5 eV of the Fermi level it is lowest (0.23) at the upper end of that range.", "The rest of the states lies in shells that aren't named, such as most elements' outer s, or in no orbital, as between the atoms. At the Fermi level it is so large that the named shells are a poor description. Most metals' empty p shells aren't projected on, so their neighbours' counts and shares take in part of that weight."]}, "run_times": {"this_property": ["Our DFT code, r²SCAN single point with density of states (8 atoms, 10×10×10 k-mesh, 18×18×18 k-mesh for the density of states): 44 s on 16 vCPUs (AMD EPYC)."]}}